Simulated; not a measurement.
{"formula": "InZr3Te6", "space_group": "P2_1/m", "property": "electric field gradients and quadrupole couplings", "method": {"name": "r²SCAN+rVV10", "program": "dft", "known_error": "In our tests on 74 crystals, 83 quadrupole couplings of various elements lay typically 10% from the measured ones, and within 25% four times in five, though small ones can be far off."}, "notes": ["The gradients are for atoms at rest. Vzz is the tensor's principal value of largest size. A coupling is the size of eQVzz/h, for the isotope's tabulated quadrupole moment Q (Stone, IAEA, INDC(NDS)-0833, 2021). A site's number counts its element's sites in the structure's order.", "Spin–orbit coupling is left out, which can move the gradients at and beside In and Te. In our tests it moved some heavy elements' by next to nothing, and Bi's in Bi₂Se₃ by over half."], "caution": "Some of these results are doubtful; see the notes after them.", "structure": {"cell": {"a": 12.531, "b": 3.988, "c": 12.771, "beta": 108}, "sites": [["In", "2e", 0.1043, 0.25, 0.3836], ["Zr", "2e", 0.1475, 0.25, 0.0394], ["Zr", "2e", 0.5179, 0.25, 0.6364], ["Zr", "2e", 0.708, 0.25, 0.2749], ["Te", "2e", 0.1188, 0.25, 0.6381], ["Te", "2e", 0.3241, 0.25, 0.2503], ["Te", "2e", 0.4537, 0.25, 0.8355], ["Te", "2e", 0.6514, 0.25, 0.48], ["Te", "2e", 0.753, 0.25, 0.0594], ["Te", "2e", 0.9496, 0.25, 0.8505]], "relaxed_in": "r²SCAN+rVV10", "starting_structure": "a calculated one from the Alexandria database"}, "values": {"sites": {"In": {"Vzz_1e21_V_per_m2": -6.74, "asymmetry": 0.31, "Vzz_axis": "at 15° to its shortest bond (to Te)", "isotope": "115In", "quadrupole_coupling_size_MHz": 126, "highest_NQR_line_MHz": 20.8}, "Zr1": {"Vzz_1e21_V_per_m2": -4.36, "asymmetry": 0.26, "isotope": "91Zr", "quadrupole_coupling_size_MHz": 18.5, "highest_NQR_line_MHz": 5.49}, "Zr2": {"Vzz_1e21_V_per_m2": -3.63, "asymmetry": 0.34, "isotope": "91Zr", "quadrupole_coupling_size_MHz": 15.4, "highest_NQR_line_MHz": 4.53}, "Zr3": {"Vzz_1e21_V_per_m2": 4.98, "asymmetry": 0.93, "isotope": "91Zr", "quadrupole_coupling_size_MHz": 21.2, "highest_NQR_line_MHz": 5.67}, "Te1": {"Vzz_1e21_V_per_m2": -2.66, "asymmetry": 0.45}, "Te2": {"Vzz_1e21_V_per_m2": 6.29, "asymmetry": 0.85}, "Te3": {"Vzz_1e21_V_per_m2": 5.63, "asymmetry": 0.37}, "Te4": {"Vzz_1e21_V_per_m2": -4.32, "asymmetry": 0.93}, "Te5": {"Vzz_1e21_V_per_m2": 4.78, "asymmetry": 0.64}, "Te6": {"Vzz_1e21_V_per_m2": 3.38, "asymmetry": 0.37}}}, "ground_state": {"method": "r²SCAN+rVV10", "program": "dft", "energy_above_hull_meV_per_atom": 71, "magnetic_order": "none"}, "notes_on_the_results": {"notes": ["By Löwdin's projections, In's p orbital along the axis of Vzz holds 0.46 electrons, and the two across it 0.36 each on average. These counts move charge from anions to cations, so they compare only between sites with like neighbours, and to about 0.03 electron. In our tests an imbalance of under 0.2 electron followed the gradient poorly.", "At Zr1, Zr2, Zr3, Te1, Te2, Te3, Te4, Te5 and Te6, a coarser mesh of k-points may change the gradient by up to a quarter, or by 0.04 × 10²¹ V/m² where it is small.", "Where the asymmetry is near 1, Vzz's sign and axis say little."]}, "run_times": {"this_property": ["r²SCAN+rVV10 single point with electric field gradients, 2 runs (20 atoms): 58 s (160 k-points) and 91 s (320 k-points) on 16 vCPUs (Intel Xeon).", "r²SCAN+rVV10 single point (20 atoms, 160 k-points): 2.1 min on 16 vCPUs (Intel Xeon).", "Together these used 73 vCPU-minutes."]}}